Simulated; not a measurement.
{"formula": "MnAgAuGa", "space_group": "P-4m2", "property": "Bader charges", "method": {"name": "r²SCAN, with Bader's analysis of the density", "program": "our DFT code", "known_error": "In our tests on over 100 crystals, our DFT code's and VASP's mean charges of an element differed by 0.01 e in the median, and by about 0.3 e at most, in perchlorates, where our DFT code's match a calculation with all the electrons."}, "notes": ["A Bader charge is not an oxidation state: in a salt it's usually smaller, and in an alloy it also counts how the atoms share the space.", "Our own script averages the atoms' charges, and gives any maximum of the density on a bond between two like atoms of a non-metal or metalloid to those atoms.", "Electrons between the atoms, as in an electride, count as an atom's unless the density has a maximum there.", "The values leave out spin–orbit coupling.", "The remaining notes are on the crystal's structure and ground state.", "r²SCAN can give a metal moments that are too large, or that the real one lacks, and can choose the wrong order."], "caution": "The crystal's structure or ground state is in some doubt; see the notes after the results.", "structure": {"cell": {"a": 4.677, "c": 5.977}, "sites": [["Mn", "2g", 0, 0.5, 0.2465], ["Ag", "1a", 0, 0, 0], ["Ag", "1c", 0.5, 0.5, 0.5], ["Au", "1b", 0.5, 0.5, 0], ["Au", "1d", 0, 0, 0.5], ["Ga", "2g", 0, 0.5, 0.748]], "relaxed_in": "r²SCAN", "starting_structure": "a calculated one from the Alexandria database"}, "values": {"mean_charges_e": {"Mn": 0.91, "Ag": -0.26, "Au": -1.0, "Ga": 0.36}, "mean_basin_volumes_Å3": {"Mn": 11.7, "Ag": 17.6, "Au": 21.9, "Ga": 14.2}}, "ground_state": {"method": "r²SCAN", "program": "our DFT code", "energy_above_hull_meV_per_atom": 81, "magnetic_order": "antiferromagnetic", "kind_of_order_is_decided_in_this_method": false}, "notes_on_the_results": {"notes": ["The remaining notes are on the crystal's structure and ground state.", "The crystal's structure is within 0.1 Å of space group I-4m2.", "The crystal's relaxation began in space group F-43m with 4 atoms in the primitive cell, and didn't keep that symmetry.", "The magnetic order is undecided, since the lowest states are too close to rank with confidence.", "Against the structure on which the magnetic orders were first compared, the lowest one's relaxation strains the crystal by up to 6.7%."]}, "run_times": {"this_property": ["Our DFT code, r²SCAN single point with Bader charges (16 atoms, 864 k-points, spin-polarised): 1.8 min on 16 vCPUs (AMD EPYC)."]}}